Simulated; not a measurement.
{"material": "amorphous BaCaO₂ on GaN", "family": "amorphous insulators on GaN and silicon carbide", "design": {"channel": "GaN", "host": "Ca", "guest": "Ba", "share": 0.5, "nitrogen": 0}, "what": "one cell of amorphous BaCaO₂", "formula": "Ba25Ca25O50", "method": "Quenched from the melt with the learned potential PET-MAD, which also gave the vibrations, and relaxed with its cell in r²SCAN (our DFT code). The gap with vibrations is from one snapshot, so its difference from the gap at rest is noisy. A gap is at Γ. It passes over one filled level for every 20 anions, and up to as many empty ones that are spread over fewer than ten atoms. Our DFT code is version 0.2.0, and VASP is version 6.6.1, in our patched build r10. PET-MAD gives forces in two ways, as the gradient of its energy and by a quicker direct prediction, which needn't agree with it. This cell was quenched with the gradient, and the glasses in the method's own check against measurements with the direct forces. The optical permittivity is from r²SCAN in VASP.", "check_against_measurements": {"summary": "Barriers for holes were compared with 18 photoemission values from three groups, mostly of simple oxides on GaN. A change of insulator within one group's values was 0.63 eV off, against 1.03 eV for predicting no change, but among the metal oxides alone it was hardly better than predicting no change. Barriers for electrons failed the same check (1.6 eV off, no better than no change), and oxynitrides, the interface's own dipole and the other properties are unchecked.", "properties": {"barrier for holes": {"bar": "missed, with an error in a change of 0.63 eV, where 0.5 was allowed and predicting no change gives 1.03", "least_change_taken_as_resolved": "0.65 eV"}}, "failed": {"barrier for electrons": "an error in a change of 1.63 eV, against a bar of 0.50 and 1.60 for predicting no change"}}, "known_limit": "Against 12 measured cases on GaN and SiC, ten of this method's conduction edges were within about 0.8 eV, as often high as low. MgO's was about 3 eV too low, and that of an oxide of Al and Ti 1.5 eV too high. So a change in the barrier for electrons between insulators was no better than predicting none.", "caveats": ["By our own rule, a cell is partly crystallised if its cations' strongest Bragg peak is over half a perfect crystal's. Glassy ones have 0.15 to 0.4 of it, and some lie between.", "The hybrid's gaps of these glasses can miss those of real films by about 2 eV either way. Silica's is 9.9 eV against a measured 8.9 (Afanas'ev and Stesmans, 2000), and MgO's barriers on GaN are 2.3 eV for holes and 0.1 for electrons, against a measured 1.2 and 2.8 (Supardan and colleagues, 2019)."], "quench_ps": 13.8, "partly_crystallised": false, "density_g_cm3": 4.299, "optical_permittivity_zz": 3.55, "gap_ev": {"r2scan": 2.656, "hse06": 3.531, "dielectric_dependent_pbe0": 4.511, "dielectric_dependent_pbe0_with_vibrations": 4.27}, "cations": {"Ba": {"anions_around": 4.84, "median_bond_angstrom": 2.644}, "Ca": {"anions_around": 4.84, "median_bond_angstrom": 2.317}}, "largest_force_left_ev_angstrom": 0.05, "structure_from_learned_potential": {"lattice_angstrom": [[12.688, 0.0, 0.0], [0.0, 12.688, 0.0], [0.0, 0.0, 12.688]], "sites_fractional": [["Ca", 0.7394, 0.1901, 0.1297], ["Ca", 0.7279, 0.8984, 0.0667], ["O", 0.6541, 0.0008, 0.6757], ["Ba", 0.0501, 0.8196, 0.7632], ["Ba", 0.2959, 0.1893, 0.4359], ["O", 0.1256, 0.8212, 0.9532], ["Ca", 0.8773, 0.5309, 0.4246], ["Ba", 0.4504, 0.6045, 0.094], ["O", 0.8352, 0.8797, 0.2094], ["O", 0.7993, 0.5002, 0.0634], ["Ba", 0.1102, 0.3932, 0.3824], ["O", 0.3332, 0.3862, 0.4109], ["Ca", 0.9546, 0.5113, 0.1491], ["Ba", 0.339, 0.4294, 0.6275], ["O", 0.2584, 0.2587, 0.9858], ["Ca", 0.7749, 0.9965, 0.3298], ["O", 0.6404, 0.2492, 0.9856], ["Ca", 0.1109, 0.6386, 0.4822], ["Ca", 0.4629, 0.3586, 0.2651], ["O", 0.4871, 0.5913, 0.8846], ["Ba", 0.8302, 0.6584, 0.9265], ["Ba", 0.338, 0.9264, 0.3406], ["Ca", 0.5828, 0.9865, 0.5151], ["O", 0.6412, 0.299, 0.2531], ["O", 0.1888, 0.3709, 0.756], ["O", 0.0099, 0.4872, 0.5488], ["O", 0.1672, 0.1016, 0.7861], ["O", 0.8941, 0.983, 0.4535], ["Ba", 0.6063, 0.7453, 0.2861], ["O", 0.3993, 0.1557, 0.2706], ["Ca", 0.2951, 0.2221, 0.8123], ["O", 0.6182, 0.9323, 0.9225], ["Ba", 0.4777, 0.353, 0.9427], ["O", 0.3322, 0.2068, 0.6302], ["Ba", 0.3489, 0.7608, 0.5867], ["Ba", 0.3041, 0.6777, 0.8561], ["Ca", 0.5736, 0.7472, 0.9128], ["Ca", 0.4868, 0.8798, 0.0887], ["Ca", 0.9909, 0.1314, 0.395], ["Ba", 0.2512, 0.9639, 0.9141], ["O", 0.2461, 0.599, 0.0323], ["O", 0.0612, 0.3941, 0.084], ["Ca", 0.0855, 0.6552, 0.9856], ["Ba", 0.5927, 0.5532, 0.7142], ["Ba", 0.9923, 0.9118, 0.0815], ["Ba", 0.5296, 0.2024, 0.6599], ["O", 0.9926, 0.6874, 0.1331], ["O", 0.6156, 0.7601, 0.0843], ["O", 0.6921, 0.7234, 0.7844], ["O", 0.2139, 0.613, 0.6366], ["O", 0.159, 0.567, 0.3241], ["O", 0.6661, 0.8741, 0.4172], ["O", 0.7505, 0.6122, 0.3329], ["O", 0.9293, 0.318, 0.7631], ["O", 0.0124, 0.6258, 0.8316], ["O", 0.5016, 0.3731, 0.7395], ["O", 0.2681, 0.8747, 0.7354], ["Ba", 0.0872, 0.2262, 0.6507], ["Ba", 0.1936, 0.7279, 0.2023], ["Ca", 0.0852, 0.5118, 0.7153], ["O", 0.1055, 0.2191, 0.2852], ["Ca", 0.5702, 0.0943, 0.9691], ["O", 0.957, 0.7135, 0.429], ["O", 0.7453, 0.435, 0.5103], ["O", 0.4467, 0.1198, 0.8427], ["Ca", 0.9626, 0.2731, 0.1876], ["Ca", 0.2332, 0.4227, 0.0653], ["Ca", 0.8798, 0.7256, 0.267], ["O", 0.489, 0.5954, 0.5446], ["Ca", 0.713, 0.4679, 0.2149], ["Ca", 0.7679, 0.2706, 0.3926], ["O", 0.89, 0.8989, 0.6875], ["O", 0.5365, 0.526, 0.2835], ["O", 0.1668, 0.9424, 0.2241], ["O", 0.2326, 0.7725, 0.4301], ["O", 0.3991, 0.417, 0.1194], ["O", 0.8871, 0.2219, 0.0356], ["O", 0.1379, 0.0693, 0.5065], ["Ba", 0.3577, 0.5795, 0.3744], ["Ba", 0.8078, 0.7988, 0.5399], ["O", 0.6524, 0.1292, 0.4398], ["O", 0.8493, 0.1578, 0.2749], ["Ca", 0.6182, 0.5294, 0.4399], ["O", 0.4075, 0.785, 0.2194], ["Ba", 0.7954, 0.3504, 0.9221], ["O", 0.8536, 0.8527, 0.949], ["Ba", 0.8357, 0.0763, 0.6174], ["Ba", 0.0583, 0.2702, 0.9197], ["Ca", 0.8804, 0.3769, 0.6079], ["Ba", 0.4836, 0.9417, 0.7677], ["O", 0.8926, 0.4163, 0.2871], ["O", 0.4053, 0.9706, 0.5376], ["O", 0.9167, 0.2391, 0.5092], ["O", 0.4102, 0.8279, 0.9409], ["Ba", 0.0693, 0.8994, 0.4093], ["Ca", 0.5685, 0.1358, 0.2834], ["O", 0.6212, 0.0362, 0.1415], ["Ca", 0.754, 0.8936, 0.8024], ["Ba", 0.2351, 0.1487, 0.1587], ["Ca", 0.2574, 0.0282, 0.6359]]}, "structure_after_r2scan": {"lattice_angstrom": [[12.689, 0.037, 0.712], [0.037, 12.655, -0.179], [0.712, -0.179, 12.634]], "sites_fractional": [["Ca", 0.7536, 0.2067, 0.1213], ["Ca", 0.7074, 0.9027, 0.0541], ["O", 0.6533, 0.9958, 0.6671], ["Ba", 0.0539, 0.7774, 0.7683], ["Ba", 0.333, 0.1932, 0.4838], ["O", 0.1165, 0.7918, 0.9505], ["Ca", 0.8693, 0.5288, 0.4272], ["Ba", 0.4616, 0.5985, 0.0975], ["O", 0.7922, 0.8563, 0.1902], ["O", 0.7804, 0.5222, 0.0707], ["Ba", 0.1389, 0.3688, 0.3984], ["O", 0.3447, 0.3918, 0.4372], ["Ca", 0.9165, 0.5424, 0.1685], ["Ba", 0.3356, 0.455, 0.6323], ["O", 0.2576, 0.3128, 0.9728], ["Ca", 0.7783, 0.999, 0.2941], ["O", 0.6509, 0.2597, 0.9844], ["Ca", 0.0972, 0.6236, 0.4776], ["Ca", 0.4612, 0.3597, 0.2822], ["O", 0.4956, 0.597, 0.8915], ["Ba", 0.8146, 0.6613, 0.9267], ["Ba", 0.3058, 0.9332, 0.3455], ["Ca", 0.5697, 0.9804, 0.5161], ["O", 0.6434, 0.3018, 0.2631], ["O", 0.1845, 0.3362, 0.702], ["O", 0.9989, 0.4721, 0.531], ["O", 0.1924, 0.1002, 0.788], ["O", 0.9423, 0.9524, 0.3534], ["Ba", 0.6159, 0.755, 0.276], ["O", 0.4064, 0.1763, 0.2938], ["Ca", 0.3175, 0.2224, 0.8024], ["O", 0.6205, 0.9494, 0.9126], ["Ba", 0.4642, 0.3532, 0.952], ["O", 0.4168, 0.1302, 0.6505], ["Ba", 0.3382, 0.7505, 0.5817], ["Ba", 0.3083, 0.677, 0.8673], ["Ca", 0.5674, 0.7634, 0.8997], ["Ca", 0.4278, 0.8699, 0.0953], ["Ca", 0.0018, 0.1249, 0.3436], ["Ba", 0.2309, 0.9571, 0.9298], ["O", 0.2505, 0.6069, 0.0506], ["O", 0.0477, 0.4538, 0.0778], ["Ca", 0.0788, 0.6228, 0.0006], ["Ba", 0.5972, 0.5369, 0.7227], ["Ba", 0.9711, 0.8884, 0.0767], ["Ba", 0.5854, 0.2196, 0.6523], ["O", 0.9869, 0.7042, 0.1582], ["O", 0.5912, 0.7697, 0.0712], ["O", 0.7055, 0.7271, 0.7716], ["O", 0.1844, 0.6063, 0.6289], ["O", 0.1699, 0.5401, 0.3102], ["O", 0.7009, 0.8832, 0.4247], ["O", 0.7469, 0.6222, 0.3503], ["O", 0.9343, 0.3437, 0.7471], ["O", 0.0049, 0.5933, 0.8469], ["O", 0.475, 0.3641, 0.7415], ["O", 0.256, 0.8567, 0.7341], ["Ba", 0.0627, 0.182, 0.6745], ["Ba", 0.1791, 0.7282, 0.2108], ["Ca", 0.0588, 0.4821, 0.7008], ["O", 0.1131, 0.2374, 0.2473], ["Ca", 0.5757, 0.1058, 0.9935], ["O", 0.9422, 0.7014, 0.4555], ["O", 0.7321, 0.4298, 0.5253], ["O", 0.4306, 0.1373, 0.9146], ["Ca", 0.9716, 0.3009, 0.1742], ["Ca", 0.2184, 0.446, 0.119], ["Ca", 0.8759, 0.7721, 0.3121], ["O", 0.4965, 0.6028, 0.5752], ["Ca", 0.7006, 0.4692, 0.2241], ["Ca", 0.773, 0.2747, 0.3802], ["O", 0.8973, 0.8922, 0.6521], ["O", 0.5381, 0.5327, 0.2921], ["O", 0.2813, 0.9686, 0.1374], ["O", 0.206, 0.7666, 0.4284], ["O", 0.3863, 0.4101, 0.1474], ["O", 0.9044, 0.2563, 0.0239], ["O", 0.1702, 0.064, 0.5135], ["Ba", 0.3496, 0.592, 0.3642], ["Ba", 0.7652, 0.759, 0.5697], ["O", 0.6515, 0.1296, 0.4455], ["O", 0.8601, 0.1619, 0.2552], ["Ca", 0.6097, 0.5303, 0.448], ["O", 0.3934, 0.76, 0.2339], ["Ba", 0.8047, 0.3717, 0.9207], ["O", 0.8541, 0.8572, 0.9329], ["Ba", 0.8149, 0.0397, 0.5436], ["Ba", 0.0791, 0.326, 0.9155], ["Ca", 0.8768, 0.3566, 0.5916], ["Ba", 0.4785, 0.9793, 0.7878], ["O", 0.8656, 0.4141, 0.2859], ["O", 0.4039, 0.93, 0.5068], ["O", 0.9135, 0.2122, 0.4905], ["O", 0.4008, 0.8326, 0.9275], ["Ba", 0.048, 0.8892, 0.4975], ["Ca", 0.5735, 0.1421, 0.2938], ["O", 0.6516, 0.0559, 0.1493], ["Ca", 0.7647, 0.9057, 0.7925], ["Ba", 0.2887, 0.1744, 0.1344], ["Ca", 0.2756, 0.0069, 0.6425]]}, "run_times": ["r²SCAN and HSE06 on the channel's crystal in our DFT code (4 atoms): 11 s on 16 vCPUs (Intel Xeon).", "melt and quench of the insulator on the channel with PET-MAD, 10 runs (281 atoms): 590 to 2,289 s each on 16 vCPUs (AMD EPYC, Intel Xeon).", "r²SCAN relaxation of the stack in our DFT code, 10 runs (371 atoms): 544 to 1,800 s each on 16 vCPUs (AMD EPYC, Intel Xeon).", "melt, quench and vibrations of the glass with PET-MAD, on its energy's gradient, 6 runs (100 atoms): 3,034 to 3,297 s each on 4 vCPUs (AMD EPYC).", "r²SCAN relaxation of the glass in our DFT code, 6 runs (100 atoms): 319 to 1,118 s each on 16 vCPUs (AMD EPYC, Intel Xeon).", "levels of the glass in our DFT code, once with HSE06 and twice with dielectric-dependent PBE0, 6 runs (100 atoms): 306 to 804 s each on 16 vCPUs (AMD EPYC, Intel Xeon)."]}